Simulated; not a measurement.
{"formula": "Nd3Tl5", "space_group": "Cmcm", "property": "orbital make-up of the electronic states", "method": {"name": "r²SCAN, with Löwdin's projections of the states", "program": "our DFT code", "known_error": "In our tests on 61 crystals, our DFT code and VASP agreed within 0.05 eV on a centre and 1 point on a share nine times in ten, but another choice of orbitals often changes a share by 10 to 60% of itself, and typically moves a centre by 0.1 eV, or by 0.3 for an early metal's d and 0.7 for a metal's p."}, "notes": ["Our DFT code projects the states on free atoms' orbitals, made orthogonal by Löwdin's method, and our own script averages over energy, so counts and shares are approximate.", "A shell's centre is the mean energy of the middle 80% of its filled states, over all its element's atoms, and its marks are the means around their 10% and 90% points. Its count includes its share of the bonds, so a formally empty shell has one too.", "Energies are from the Fermi level, and states are counted down to −17 eV. A shell may have gaps between its marks, so its centre is a mean and needn't be a level. Weight in a distant band can pull a mark far out, and the centre too.", "Densities of states are of both spins, and are converged to about 5%, except beside narrow peaks and in dips. Those at the Fermi level are averaged over about 0.1 eV, so beside a steep edge they take in its tail.", "The rest of the states lies in shells that aren't named, such as most elements' outer s, or in no orbital, as between the atoms. Most metals' empty p shells aren't projected on, so their neighbours' counts and shares take in part of that weight.", "The d shell of Nd is wide enough to take in part of the neighbours' states, so its weight in the filled states and at the Fermi level can be too high.", "These states are calculated without spin–orbit coupling, which would split Tl 6p.", "The remaining notes are on the crystal's structure and ground state.", "Nd is calculated as trivalent, with its 4f electrons held in the core, so their moment and levels are left out. Its PAW file is pslibrary's, regenerated with an added f projector that was set by agreement with VASP.", "The ground state's values with spin–orbit coupling are our DFT code's without it, plus the changes that VASP finds in r²SCAN, since our DFT code can't add it with our PAW files that hold 4f electrons in the core."], "structure": {"cell": {"a": 10.274, "b": 8.334, "c": 10.644}, "sites": [["Nd", "4c", 0, 0.1266, 0.25], ["Nd", "8e", 0.2969, 0, 0], ["Tl", "4c", 0, 0.5098, 0.25], ["Tl", "8f", 0, 0.1928, 0.5433], ["Tl", "8g", 0.2161, 0.793, 0.25]], "relaxed_in": "r²SCAN", "starting_structure": "a calculated one from the Materials Project"}, "values": {"filled_shells": {"Nd 5d": {"electrons_per_atom": 2.2, "centre_eV": -1.8, "lower_mark_eV": -6.9, "upper_mark_eV": -0.2}, "Tl 6s": {"electrons_per_atom": 1.3, "centre_eV": -6.51, "lower_mark_eV": -8.8, "upper_mark_eV": -3.9}, "Tl 6p": {"electrons_per_atom": 1.9, "centre_eV": -2.13, "lower_mark_eV": -7.1, "upper_mark_eV": -0.5}}, "states_at_the_fermi_level_per_eV_per_atom": 0.52, "mean_states_per_eV_per_atom_in_ranges_from_the_fermi_level": {"−1.5 to 0 eV": 0.78, "−0.3 to 0 eV": 0.62, "0 to 0.3 eV": 0.5, "0 to 1.5 eV": 0.5}, "shares_at_the_fermi_level_percent": {"Nd 5d": 57, "Tl 6p": 36, "Tl 6s": 3, "the rest": 4}, "states_at_the_fermi_level_per_eV_per_atom_of_its_element": {"Nd 5d": 0.79, "Tl 6s": 0.028, "Tl 6p": 0.3}}, "ground_state": {"method": "r²SCAN", "program": "our DFT code", "energy_above_hull_meV_per_atom": 0, "magnetic_order_without_4f_moments": "none"}, "notes_on_the_results": {"notes": ["Within 1.5 eV of the Fermi level the density of states, per eV and atom and averaged over about 0.1 eV, is highest (1.04) at −1.25 eV. It stays above half of that from −1.63 to +0.13 eV, which reaches beyond those 1.5 eV. Within 1.5 eV of the Fermi level it is lowest (0.36) at +1.00 eV."]}, "run_times": {"this_property": ["Our DFT code, r²SCAN single point with density of states (16 atoms, 144 k-points, 700-point k-mesh for the density of states): 67 s on 16 vCPUs (AMD EPYC)."]}}